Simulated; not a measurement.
{"formula": "Bi4Ti3O12", "space_group": "Cc", "property": "Seebeck coefficient against doping and temperature", "of": {"carriers": "holes"}, "method": {"name": "Boltzmann equation at a constant relaxation time, on HSE06's bands with spin–orbit coupling, as our own script fitted them to its levels and r²SCAN's", "program": "The DFT code and BoltzTraP2 26.3.1", "known_error": "In our only tests with gaps over 1 eV in r²SCAN, on three oxides and TiCoSb, whose gaps reach 2.2 eV, it fell short of all 14 measured coefficients, typically by a third."}, "notes": ["BoltzTraP2 interpolated the bands from 252 k-points that symmetry leaves distinct, and misses further points near the edges by about 1 meV.", "Each mass is that of one parabolic band with as many holes and the same conductivity or Seebeck coefficient.", "While one sign of carrier conducts, the coefficient depends on how the relaxation time changes with energy, and not on its length. The second set of values has scattering in proportion to the density of states, which in doped crystals missed measurements by more, nearly always falling short, and sometimes had the wrong sign.", "Doping only moves the Fermi level in the static crystal's bands, which is crude at 10²¹ per cm³. Phonon drag and polarons are left out, and whether the crystal can be so doped or so heated isn't calculated.", "The remaining notes are on the crystal's structure and ground state.", "With spin–orbit coupling a gap in r²SCAN is usually too narrow, so it needn't be nearer the real one than the gap without."], "caution": "Some of these results are doubtful; see the notes after them.", "structure": {"cell": {"a": 33.182, "b": 5.397, "c": 5.457, "beta": 90.08}, "sites": [["Bi", "4a", 0, 0.2411, 0], ["Bi", "4a", 0.0768, 0.2506, 0.4926], ["Bi", "4a", 0.2231, 0.2552, 0.474], ["Bi", "4a", 0.3564, 0.2501, 0.4682], ["Ti", "4a", 0.161, 0.2487, 0.9239], ["Ti", "4a", 0.2917, 0.2468, 0.9266], ["Ti", "4a", 0.4182, 0.2478, 0.921], ["O", "4a", 0.0394, 0.4969, 0.2196], ["O", "4a", 0.0395, 0.0021, 0.7149], ["O", "4a", 0.1088, 0.2155, 0.9177], ["O", "4a", 0.1687, 0.4665, 0.6263], ["O", "4a", 0.1787, 0.0148, 0.1738], ["O", "4a", 0.234, 0.3142, 0.879], ["O", "4a", 0.2844, 0.0405, 0.6053], ["O", "4a", 0.3014, 0.4702, 0.1718], ["O", "4a", 0.3503, 0.1766, 0.8757], ["O", "4a", 0.4014, 0.4706, 0.1771], ["O", "4a", 0.4148, 0.0499, 0.6033], ["O", "4a", 0.471, 0.301, 0.9094]], "relaxed_in": "r²SCAN", "starting_structure": "a calculated one from the Materials Project"}, "values": {"net_doping_per_cm3": [1e+18, 1e+19, 1e+20, 1e+21], "seebeck_coefficient_microvolt_per_K": {"300 K": [703, 505, 308, 120], "600 K": [761, 563, 364, 166], "900 K": [789, 591, 392, 193]}, "seebeck_coefficient_with_scattering_by_density_of_states_microvolt_per_K": {"300 K": [661, 463, 267, 103], "600 K": [771, 573, 377, 196], "900 K": [810, 612, 414, 218]}, "seebeck_coefficient_by_axis_microvolt_per_K": {"best conducting": {"300 K": [695, 497, 299, 108], "600 K": [754, 556, 358, 161], "900 K": [785, 586, 388, 190]}, "second": {"300 K": [721, 523, 326, 140], "600 K": [772, 573, 375, 173], "900 K": [795, 597, 398, 197]}, "third": {"300 K": [629, 431, 241, 111], "600 K": [747, 550, 354, 174], "900 K": [829, 631, 434, 252]}}, "conductivity_over_relaxation_time_1e18_per_ohm_m_s": {"300 K": [0.006, 0.06, 0.6, 5.1], "600 K": [0.0045, 0.045, 0.44, 4.0], "900 K": [0.0037, 0.037, 0.37, 3.4]}, "conductivity_over_relaxation_time_by_axis_1e18_per_ohm_m_s": {"best conducting": {"300 K": [0.012, 0.12, 1.2, 9.5], "600 K": [0.0082, 0.082, 0.81, 7.1], "900 K": [0.0067, 0.067, 0.66, 6.0]}, "second": {"300 K": [0.006, 0.06, 0.6, 5.8], "600 K": [0.0051, 0.051, 0.5, 4.7], "900 K": [0.0044, 0.044, 0.43, 4.1]}, "third": {"300 K": [0.00015, 0.0015, 0.013, 0.073], "600 K": [7.7e-05, 0.00077, 0.0075, 0.062], "900 K": [6.8e-05, 0.00068, 0.0067, 0.063]}}, "fermi_level_below_the_valence_band_top_eV": {"300 K": [-0.15, -0.09, -0.03, 0.05], "600 K": [-0.36, -0.24, -0.12, 0.02], "900 K": [-0.58, -0.4, -0.22, -0.02]}, "conductivity_mass_in_electron_masses": {"300 K": [4.7, 4.7, 4.7, 5.5], "600 K": [6.3, 6.3, 6.4, 7.1], "900 K": [7.6, 7.6, 7.7, 8.3]}, "seebeck_mass_in_electron_masses": {"300 K": [5.1, 5.1, 5.0, 4.5], "600 K": [4.0, 4.0, 3.9, 3.5], "900 K": [3.3, 3.3, 3.3, 3.0]}, "highest_power_factor_over_relaxation_time_1e10_W_per_m_K2_s": {"300 K": 8.5, "600 K": 11, "900 K": 13}, "doping_at_that_power_factor_per_cm3": {"300 K": 5e+20, "600 K": 8e+20, "900 K": 1e+21}, "seebeck_coefficient_at_that_power_factor_microvolt_per_K": {"300 K": 173, "600 K": 189, "900 K": 193}, "gap_of_these_bands_eV": 3.29}, "ground_state": {"method": "r²SCAN", "program": "dft", "energy_above_hull_meV_per_atom": 0, "magnetic_order": "none"}, "notes_on_the_results": {"notes": ["The bands are r²SCAN's, corrected by a fit to HSE06's own levels at 46 k-points. Near the edges the fit misses a point that is left out of it by about 20 meV, on average.", "The bands have a gap of 3.29 eV, against a gap of 2.55 eV in r²SCAN with spin–orbit coupling.", "Within 0.3 eV of their top, the valence bands have maxima at the zone-boundary point k = (0.5, 0.5, −0.5) (one valley), at the zone-boundary point k = (0.5, 0.5, −0.5) (one valley, 0.02 eV lower), at a point near k = (1, 0.28, 0) (2 valleys, in one spin–orbit branch, 0.04 eV lower) and at a point near k = (1, 0.28, 0) (2 valleys, in one spin–orbit branch, 0.06 eV lower). Here k is in the reciprocal axes of the conventional cell. Near the conduction band's bottom the fit misses one of HSE06's own levels by 76 meV. Valleys with a barrier of under 15 meV between them count as one. Where the coupling parts the spins, a valley that is named for a point may lie beside it.", "The values without an axis are for grains of all orientations side by side. In so low a symmetry the axes are the conductivity's principal ones, which are found anew at each doping and temperature. It can conduct under 5% as well along the third as it does at best, so the coefficient there is of little use.", "The highest power factor is sought among the dopings of 10¹⁷ to 10²¹ per cm³ that give the coefficient the carriers' own sign, and leave the Fermi level within 0.5 eV of the gap. At 900 K it is still rising at one of those limits.", "The remaining notes are on the crystal's structure and ground state.", "The ground state's band edges weren't searched for again with spin–orbit coupling, so its gap with that may be too wide.", "Without spin–orbit coupling, a wide gap in r²SCAN of an oxide of Bi is typically within about 10% of the measured edge of absorption."]}, "run_times": {"this_property": ["r²SCAN+SOC single point with band energies, 12 runs (38 atoms, 25 k-points): from 46 s (bands at 4 k-points) to 2.3 min (bands at 35 k-points) on 16 vCPUs (AMD EPYC), summing to 19 min.", "Gaussian-process model of a hybrid's correction to the bands, 4 runs: 1 to 3 s each on 4 vCPUs (AMD EPYC), summing to 8 s.", "HSE06+SOC single point with band energies, 7 runs (38 atoms, 9 k-points, bands at 6 k-points, light settings): 4.5 to 5.7 min each on 32 vCPUs (AMD EPYC), summing to 35 min.", "BoltzTraP2, band interpolation and Boltzmann transport (38 atoms, 44 bands, 252 irreducible k-points): 21 s on 4 vCPUs (AMD EPYC).", "BoltzTraP2, band interpolation and search for valleys (38 atoms, 44 bands, 252 irreducible k-points): 10 s on 4 vCPUs (AMD EPYC).", "Together these used 24 vCPU-hours."]}}